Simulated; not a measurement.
{"formula": "Ni3RuRh3", "space_group": "P6_3/m", "property": "magnetic ground state among collinear orders", "method": {"name": "r²SCAN", "program": "dft", "known_error": "On metals of V to Ni other than oxides and halides in our tests, it told rightly whether a magnet has a net moment or is an antiferromagnet in 82 of 96, made strong magnets' net moments 14% too large on average, and gave moments to 13 of 22 that have no magnetic order. Its competing phases and elements may have used any of our builds. Put on one zero, their energies agreed within 0.13 meV per atom in nine of ten, but about one magnetic run in fifty ended in another state."}, "notes": ["The moments are spins alone, and a site's is that within a sphere whose radius is about 0.4 of its atom's shortest bond.", "Moments that are too large can reverse the polarisation's sign, as they do in iron.", "In our tests r²SCAN made most magnetic metals' net moments too large, a few by over half. A weak moment can be several times too large, and even a large one may not be real."], "caution": "Some of these results are doubtful; see the notes after them.", "structure": {"cell": {"a": 6.92, "c": 4.22}, "sites": [["Ni", "6h", 0.0426, 0.2279, 0.25], ["Ru", "2c", "1/3", "2/3", 0.25], ["Rh", "6h", 0.462, 0.3718, 0.25]], "relaxed_in": "r²SCAN", "starting_structure": "a calculated one from the Alexandria database"}, "values": {"magnetic_order": "ferromagnetic", "kind_of_order_is_decided_in_this_method": true, "net_moment_μB_per_formula_unit": 3.16, "magnetisation_T": 0.42, "site_moments_μB": {"Ni": 0.79, "Ru": 0.08, "Rh": 0.31}, "spin_polarisation_at_fermi_level_percent": -8, "list_of_orders": [{"order": "parallel spins", "energy_meV_per_magnetic_atom": 0}, {"order": "spins opposed in none of the Ni–Ni pairs at 2.52 Å, none at 2.56 Å and 2/3 of the Rh–Rh pairs at 2.63 Å", "energy_meV_per_magnetic_atom": 16.9}, {"order": "spins opposed in none of the Ni–Ni pairs at 2.52 Å and half at 2.56 Å (0.3 μB on Ru and 0.1 μB on Rh)", "energy_meV_per_magnetic_atom": 26}]}, "ground_state": {"method": "r²SCAN", "program": "dft", "energy_above_hull_meV_per_atom": 70}, "notes_on_the_results": {"notes": ["By their coarse meshes of k-points, the list's energies can be several meV off.", "The polarisation is averaged over about 0.1 eV, and is negative since it favours the minority spin.", "This is the lowest state found from 13 collinear starts. The list's distances and energies, per Ni, are from rougher runs with fewer k-points, on the structure relaxed from parallel spins. With the two compared states relaxed and with the full k-points, the best other state lies 15.3 meV per Ni higher. The list leaves out further states, from +46 up."]}}